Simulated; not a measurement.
{"title": "Ge₂H₆(g) → Ge₂H₅* + H*, at the two atoms of one dimer (bare Si and bare Si) on otherwise Cl-covered Si(001)-2×1", "sort": "dissociative adsorption", "process": "epitaxy on Si from the vapour, or its doping, pretreatment or contamination", "equation": "Ge₂H₆(g) → Ge₂H₅* + H*", "surface": "Cl-covered Si(001)-2×1: rows of dimers, eight to a cell. Each dangling bond bears Cl, except at the reacting site. The site is the two atoms of one dimer (Si and Si), which are bare. What it costs to uncover a site isn't counted. In the equation, * marks a group on the surface.", "molecules": ["digermane"], "series": [{"series": "dissociative adsorption, as the cover of the other sites changes (reaction: Ge₂H₆(g) → Ge₂H₅* + H*; crystal: Si; face: (001)-2×1; at the two atoms of one dimer (bare Si and bare Si))", "what_changes": "the cover of the other sites", "here": "Cl"}, {"series": "dissociative adsorption, as the reaction changes (crystal: Si; face: (001)-2×1; cover of the other sites: Cl; at the two atoms of one dimer (bare Si and bare Si))", "what_changes": "the reaction", "here": "Ge₂H₆(g) → Ge₂H₅* + H*"}, {"series": "dissociative adsorption, as the crystal changes (reaction: Ge₂H₆(g) → Ge₂H₅* + H*; face: (001)-2×1; cover of the other sites: Cl; site: the two atoms of one dimer)", "what_changes": "the crystal", "here": "Si, at the two atoms of one dimer (bare Si and bare Si)"}], "method": {"slab": "The slab has 7 atomic layers, and was built at the bulk's r²SCAN+rVV10 lattice constants. Its lowest two layers are held, as is the underside's ending of H. The top's reconstruction and cover were chosen, and weren't tested against others. For this record DFT relaxed all but the 64 held atoms of the slab's 158 (Si₁₁₂H₃₂Cl₁₄), in a periodic cell of 15.37 by 15.37 Å at 90° (2.36 nm²) that is 27.5 Å high. Any DFT that went into making the slab beforehand, as for its lattice constants, was done in our DFT code, another plane-wave PAW code.", "dft": "Plane-wave PAW DFT in VASP 6.6.1, with a cutoff of 500 eV, the single k-point (0.25, 0.25), Gaussian smearing of 0.02 eV and a dipole correction. Each gas is one molecule in a box, at the same cutoff. The PAW datasets are VASP's Cl_h, Ge_d, H_GW and Si, whose projectors are applied in real space on slabs. Structures were converged on r²SCAN+rVV10's own forces, to 0.03 eV/Å unless a doubt says otherwise, by our optimiser, in which a learned potential only chooses the next point. Each energy is then a single point from a fresh start, with its total moment held at a whole number. Where a closed shell on a slab had orbitals that polarise easily, or a narrow gap, a start with opposed moments was tried too, and a triplet if that won, if the gap was narrow or, in r²SCAN+rVV10, if one atom had filled and empty levels close together. A molecule with a small gap was tried at other total moments. Other methods began from r²SCAN+rVV10's moments, and on a slab kept an open shell's total. The lowest state is given, and that search can miss a lower one. The values in HSE06-D3(BJ), rev-vdW-DF2 and RPBE are such single points on r²SCAN+rVV10's structures, and not those methods' own minima or saddles. RPBE has no dispersion term, so can put a state that dispersion binds, as it does a large adsorbed molecule, far too high. Short launches in RPBE start each run, seed its spins, and print the charges of r²SCAN+rVV10's orbitals, which they then hold still. Their energies and forces, of which VASP can warn, aren't used.", "search": "Paths were searched with the potential PET-MAD (PET-MAD-S 1.6, learned from r²SCAN without spin), with D3(BJ) added. From 2 choices of reacting atoms it relaxed 112 poses with the bonds half made, tried to climb from 16 of them to saddles, and drove the bonds from 10 other starts, and found 5 paths, repeats included. 4 of the lowest paths were then tried in DFT. The record gives one that runs downhill from the gas if there is one, and otherwise the lowest, preferring those without side reactions. Each saddle has a negative curvature in DFT, and was followed down on both sides. A lower path, or another reaction altogether, may exist. Any barrier between the gas and the path's start wasn't searched for in DFT.", "clusters": "A value “on a cluster” is the slab's in HSE06-D3(BJ), plus the named method's less HSE06-D3(BJ)'s on H18Ge2Si9, which is cut from each structure around the reacting atoms, with H on its 12 cut bonds. A gas is its own cluster. Those runs are PySCF's, all-electron and scalar-relativistic (X2C), with density fitting and no counterpoise correction. The functionals are in x2c-TZVPPall with added diffuse functions, and the VV10 and rVV10 terms are evaluated on densities that were converged without them. Whatever the cluster leaves out, such as most of a molecule's binding by dispersion, stays the hybrid's. As a test of the cut, the change from r²SCAN+rVV10 to HSE06-D3(BJ) in the barrier differs by 0.00 eV between cluster and slab, or 1% of that value. In six other cases, ωB97M-V's values on a cluster lay a mean 0.07 eV (6%) from its values on the whole slab in our DFT code, mostly binding more, and 0.19 eV (25%) for one adsorption.", "zero_point_terms": "They are harmonic, from the vibrations of 14 atoms at and around the reacting bonds, with all the others held. Each is for r²SCAN+rVV10's own states, and needn't suit a method whose value is between others. DFT's are from central differences of 0.03 Å, which soften the turning of an X–H, so that a free H₂'s or HF's reads up to about 200i cm⁻¹. "}, "known_errors": ["This sort of step missed our check against measurements. Against 3 measured activation energies of hydrides' and HCl's sticking on Si(001) and Ge(001), with zero-point terms added and the lowest of our mechanisms for each, r²SCAN+rVV10 was off by 0.33 eV on average (98% of their mean size), and too low in each. On the same structures the error was 0.26 eV (77%) in HSE06-D3(BJ), 0.21 eV (62%) in rev-vdW-DF2, 0.19 eV (57%) in RPBE. An apparent activation energy of sticking is only a rough measure of the saddle's energy from the gas. These checks, and any counts of repeated searches, are from calculations in our DFT code, another code. On our DFT code's structures for 81 cases, VASP's barriers and energies differed from that code's by a mean 0.016 eV in r²SCAN+rVV10 (1.4% of their mean size), by 0.009 eV or less in HSE06-D3(BJ) and RPBE (under 1%), and by 0.031 eV in rev-vdW-DF2 (3%). In the 38 quickest of 64 cases that were repeated whole, r²SCAN+rVV10's values differed by a median 0.013 eV (1%). But three of those searches ended with another path or site, and had values up to fourfold, or 1.5 eV, apart.", "In 94 random steps of this kind, a second search with two to four times the tries found a path more than 0.1 eV lower, or one with no barrier, in 6, where barriers averaged 1.0 eV. Six slower ones hadn't ended, and neither search can find a mechanism that wasn't among its routes.", "In our DFT code, a finer k-mesh moved barriers and reaction energies by under 0.01 eV on average (under 1%), and by 0.17 eV at most.", "Energies are electronic ones, extrapolated to no smearing, with no zero-point, thermal or entropy terms and no spin–orbit coupling. They hold for this slab and coverage, and the slab's size wasn't varied for this case."], "reacting_bonds": {"site_and_mechanism": "Ge₂H₅ goes to a surface Si atom and H to the other", "bonds_to_form": ["Ge160–Si12", "H161–Si11"], "bonds_to_break": ["Ge160–H161"]}, "outcome": "One saddle was found on the path.", "values": [{"quantity": "barrier", "definition": "The energy of the saddle less that of the path's start.", "eV": {"r²SCAN+rVV10": 0.3, "HSE06-D3(BJ)": 0.29, "rev-vdW-DF2": 0.3, "RPBE": 0.27, "ωB97M-V on a cluster": 0.41}, "agreement": "The slab's 3 methods with dispersion span 0.01 eV, or 3% of r²SCAN+rVV10's value.", "zero_point_term_to_add_eV": {"r²SCAN+rVV10": -0.04}}, {"quantity": "saddle's energy from the gas", "definition": "The energy of the saddle less that of the reactants apart. It's negative where the saddle lies below the gas's level.", "eV": {"r²SCAN+rVV10": -0.5, "HSE06-D3(BJ)": -0.67, "rev-vdW-DF2": -0.49, "RPBE": 0.21, "ωB97M-V on a cluster": -0.45}, "agreement": "The slab's 3 methods with dispersion agree on the sign, and span 0.18 eV, or 36% of r²SCAN+rVV10's value. RPBE, without dispersion, has the opposite sign to r²SCAN+rVV10.", "zero_point_term_to_add_eV": {"r²SCAN+rVV10": -0.02}}, {"quantity": "reverse barrier", "definition": "The energy of the saddle less that of the path's end.", "eV": {"r²SCAN+rVV10": 2.26, "HSE06-D3(BJ)": 2.23, "rev-vdW-DF2": 2.05, "RPBE": 1.98, "ωB97M-V on a cluster": 2.4}, "agreement": "The slab's 3 methods with dispersion span 0.21 eV, or 9% of r²SCAN+rVV10's value.", "zero_point_term_to_add_eV": {"r²SCAN+rVV10": -0.08}}, {"quantity": "adsorption energy", "definition": "The energy of the path's start less that of the reactants apart. It's negative where the gas binds, before it reacts. Only places near the reacting sites were searched.", "eV": {"r²SCAN+rVV10": -0.81, "HSE06-D3(BJ)": -0.95, "rev-vdW-DF2": -0.78, "RPBE": -0.06, "ωB97M-V on a cluster": -0.86}, "agreement": "The slab's 3 methods with dispersion agree on the sign, and span 0.17 eV, or 21% of r²SCAN+rVV10's value. RPBE, without dispersion, has the same sign as r²SCAN+rVV10.", "zero_point_term_to_add_eV": {"r²SCAN+rVV10": 0.02}}, {"quantity": "reaction energy", "definition": "The energy of the path's end less that of the reactants apart. It's negative where the step releases energy. The product is the minimum in which this path ends, and may not be the lowest.", "eV": {"r²SCAN+rVV10": -2.76, "HSE06-D3(BJ)": -2.89, "rev-vdW-DF2": -2.53, "RPBE": -1.77, "ωB97M-V on a cluster": -2.84}, "agreement": "The slab's 3 methods with dispersion agree on the sign, and span 0.36 eV, or 13% of r²SCAN+rVV10's value. RPBE, without dispersion, has the same sign as r²SCAN+rVV10.", "zero_point_term_to_add_eV": {"r²SCAN+rVV10": 0.06}}], "rate_constants": {"about": "log₁₀ of rates in s⁻¹ over one saddle at one site, by harmonic transition-state theory. Each takes its method's energies, and r²SCAN+rVV10's quantum vibrations of the atoms that the zero-point terms cover, with those under 50 cm⁻¹ raised to that. The spread is that of the methods with dispersion. It isn't the whole error, since tunnelling, other paths, anharmonic motion and the other atoms' entropy are left out. None is given where a barrier is too low for the theory, or from a molecule that the method binds by under 3kT. They haven't been checked against measurements, and aren't rates of growth or etching.", "tables": [{"of": "From the gas over the saddle. It's for a free site and an ideal gas at 1 Torr, and holds while adsorbed molecules mostly desorb again. None is given where they would mostly fill the site.", "rates": [{"celsius": 400, "log10_per_second": {"r²SCAN+rVV10": null, "HSE06-D3(BJ)": null, "rev-vdW-DF2": null, "RPBE": -0.4, "ωB97M-V on a cluster": 4.5}}, {"celsius": 600, "log10_per_second": {"r²SCAN+rVV10": 4.3, "HSE06-D3(BJ)": null, "rev-vdW-DF2": 4.2, "RPBE": 0.2, "ωB97M-V on a cluster": 3.9}}, {"celsius": 800, "log10_per_second": {"r²SCAN+rVV10": 3.9, "HSE06-D3(BJ)": null, "rev-vdW-DF2": 3.8, "RPBE": 0.5, "ωB97M-V on a cluster": 3.6}}, {"celsius": 1000, "log10_per_second": {"r²SCAN+rVV10": 3.6, "HSE06-D3(BJ)": 4.3, "rev-vdW-DF2": 3.6, "RPBE": 0.8, "ωB97M-V on a cluster": 3.4}, "spread_in_decades": 0.9}]}, {"of": "From the path's start over the saddle. The molecule can desorb instead, so this doesn't rank gases by how readily they react.", "rates": [{"celsius": 400, "log10_per_second": {"r²SCAN+rVV10": 10.7, "HSE06-D3(BJ)": 10.8, "rev-vdW-DF2": 10.8, "RPBE": null, "ωB97M-V on a cluster": 9.9}, "spread_in_decades": 0.9}, {"celsius": 600, "log10_per_second": {"r²SCAN+rVV10": 11.2, "HSE06-D3(BJ)": 11.3, "rev-vdW-DF2": 11.2, "RPBE": null, "ωB97M-V on a cluster": 10.6}, "spread_in_decades": 0.7}, {"celsius": 800, "log10_per_second": {"r²SCAN+rVV10": 11.5, "HSE06-D3(BJ)": 11.6, "rev-vdW-DF2": 11.5, "RPBE": null, "ωB97M-V on a cluster": 11.0}, "spread_in_decades": 0.6}, {"celsius": 1000, "log10_per_second": {"r²SCAN+rVV10": 11.7, "HSE06-D3(BJ)": 11.8, "rev-vdW-DF2": 11.8, "RPBE": null, "ωB97M-V on a cluster": 11.3}, "spread_in_decades": 0.5}]}, {"of": "Backwards from the path's end over the saddle.", "rates": [{"celsius": 400, "log10_per_second": {"r²SCAN+rVV10": -3.2, "HSE06-D3(BJ)": -2.9, "rev-vdW-DF2": -1.6, "RPBE": -1.0, "ωB97M-V on a cluster": -4.2}, "spread_in_decades": 2.6}, {"celsius": 600, "log10_per_second": {"r²SCAN+rVV10": 0.7, "HSE06-D3(BJ)": 0.8, "rev-vdW-DF2": 1.9, "RPBE": 2.3, "ωB97M-V on a cluster": -0.1}, "spread_in_decades": 2.0}, {"celsius": 800, "log10_per_second": {"r²SCAN+rVV10": 3.1, "HSE06-D3(BJ)": 3.2, "rev-vdW-DF2": 4.1, "RPBE": 4.4, "ωB97M-V on a cluster": 2.4}, "spread_in_decades": 1.7}, {"celsius": 1000, "log10_per_second": {"r²SCAN+rVV10": 4.7, "HSE06-D3(BJ)": 4.8, "rev-vdW-DF2": 5.6, "RPBE": 5.8, "ωB97M-V on a cluster": 4.2}, "spread_in_decades": 1.4}]}]}, "notes": ["HSE06-D3(BJ)'s exact exchange is on VASP's coarser grid (PRECFOCK = Fast). "], "states": {"about": "All of these are r²SCAN+rVV10's, unless a key names another method. An atom's number is its place in the cell, and a bonded neighbour is any atom within about 1.3 times the sum of the covalent radii, which at a saddle can be a mere contact. Energies count from the surface before the step, with any arriving gas far away. An imaginary wavenumber is from DFT's curvature along a direction that the optimiser's model gave, so its size is roughly a lower limit. Stiff vibrations are the harmonic ones above 1300 cm⁻¹, of the atoms around the reacting bonds alone. A slab's gap and edges are those of the whole thin slab at its k-points, surface states and underside included, so they aren't the material's own. Those points omit Γ, so they can overstate even the slab's gap, and serve only to compare states. Where a molecule has no bound empty level, its LUMO is a state of its box. The dipole is the whole cell's, and is positive where its positive end is on top. Bader's charges are left out where their basins were doubtful, and on a slab with covalent bonds between like atoms, where their signs can mislead. Hirshfeld's are on another scale, and are usually several times smaller. ", "in_order": [{"state": "the surface before the step", "is": "a minimum", "bonded_neighbours_Å": {"Si11": "Si12 2.30, Si27 2.38, Si23 2.38", "Si12": "Si11 2.30, Si28 2.33, Si24 2.33"}, "hirshfeld_charges_e": {"Si11": -0.05, "Si12": 0.11}, "gap_eV": {"r²SCAN+rVV10": 1.17, "HSE06-D3(BJ)": 1.56}, "band_edges_from_the_vacuum_eV": {"r²SCAN+rVV10": {"highest_filled": -6.07, "lowest_empty": -4.9}, "HSE06-D3(BJ)": {"highest_filled": -6.32, "lowest_empty": -4.76}}, "dipole_e_Å": -1.1}, {"state": "the arriving gas", "is": "a molecule of Ge₂H₆", "lengths_Å": {"Ge160–H161": 1.53}, "stiff_vibrations_per_cm": [2128, 2134, 2143, 2146, 2154, 2157], "bonded_neighbours_Å": {"Ge160": "H163 1.53, H162 1.53, H161 1.53, Ge159 2.40", "H161": "Ge160 1.53"}, "hirshfeld_charges_e": {"Ge160": 0.19, "H161": -0.06}, "homo_lumo_gap_eV": {"r²SCAN+rVV10": 6.94, "HSE06-D3(BJ)": 7.16}}, {"state": "the path's start", "is": "a minimum", "energy_eV": -0.81, "lengths_Å": {"Ge160–Si12": 3.62, "H161–Si11": 1.73, "Ge160–H161": 1.65}, "stiff_vibrations_per_cm": [1605, 2137, 2154, 2174, 2181, 2194], "bonded_neighbours_Å": {"Si11": "H161 1.73, Si27 2.36, Si23 2.36, Si12 2.39", "Si12": "Si24 2.38, Si28 2.39, Si11 2.39", "Ge160": "H162 1.52, H163 1.52, H161 1.65, Ge159 2.42", "H161": "Ge160 1.65, Si11 1.73"}, "hirshfeld_charges_e": {"Si11": 0.09, "Si12": -0.08, "Ge160": 0.25, "H161": -0.06}, "gap_eV": {"r²SCAN+rVV10": 1.39, "HSE06-D3(BJ)": 1.79}, "dipole_e_Å": -0.51}, {"state": "the saddle", "is": "a saddle", "energy_eV": -0.5, "lengths_Å": {"Ge160–Si12": 3.07, "H161–Si11": 1.57, "Ge160–H161": 1.92}, "angles_deg": {"H161–Ge160–Si12": 73, "Ge160–H161–Si11": 120}, "imaginary_wavenumber_per_cm": 207, "stiff_vibrations_per_cm": [1710, 2119, 2126, 2164, 2166, 2181], "bonded_neighbours_Å": {"Si11": "H161 1.57, Si23 2.35, Si27 2.35, Si12 2.39", "Si12": "Si28 2.38, Si24 2.38, Si11 2.39", "Ge160": "H163 1.52, H162 1.52, H161 1.92, Ge159 2.43", "H161": "Si11 1.57, Ge160 1.92"}, "hirshfeld_charges_e": {"Si11": 0.06, "Si12": -0.07, "Ge160": 0.26, "H161": -0.07}, "gap_eV": {"r²SCAN+rVV10": 1.33, "HSE06-D3(BJ)": 1.74}, "dipole_e_Å": -0.58}, {"state": "the path's end", "is": "a minimum", "energy_eV": -2.76, "lengths_Å": {"Ge160–Si12": 2.4, "H161–Si11": 1.49, "Ge160–H161": 3.98}, "stiff_vibrations_per_cm": [2128, 2130, 2145, 2150, 2154, 2185], "bonded_neighbours_Å": {"Si11": "H161 1.49, Si27 2.36, Si23 2.36, Si12 2.42", "Si12": "Si24 2.36, Si28 2.36, Si11 2.42, Ge160 2.40", "Ge160": "H163 1.53, H162 1.53, Si12 2.40, Ge159 2.41", "H161": "Si11 1.49"}, "hirshfeld_charges_e": {"Si11": 0.08, "Si12": 0.02, "Ge160": 0.1, "H161": -0.06}, "gap_eV": {"r²SCAN+rVV10": 1.84, "HSE06-D3(BJ)": 2.29}, "dipole_e_Å": -0.93}]}, "structures": {"about": "Positions in Å of the reacting groups and the atoms that hold them, with the vacuum along +z. The slab is periodic in its plane, so two bonded atoms may be printed a cell apart. The minima and saddles are r²SCAN+rVV10's.", "the path's start": "Si11 8.69 7.69 14.78; Si12 11.03 7.68 15.27; Si23 7.81 5.76 13.76; Si24 11.42 5.86 13.79; Si27 7.81 9.62 13.74; Si28 11.42 9.51 13.80; Ge159 6.51 8.16 19.23; Ge160 8.43 7.83 17.79; H161 7.81 7.73 16.26; H162 9.38 9.01 17.70; H163 9.17 6.51 17.91; H164 7.13 8.44 20.59; H165 5.72 9.36 18.74; H166 5.68 6.89 19.27", "the saddle": "Si11 8.57 7.69 14.82; Si12 10.94 7.69 15.20; Si23 7.79 5.75 13.73; Si24 11.42 5.84 13.79; Si27 7.79 9.62 13.73; Si28 11.42 9.54 13.79; Ge159 7.15 7.69 18.98; Ge160 9.26 7.69 17.77; H161 8.04 7.70 16.29; H162 10.05 8.98 17.95; H163 10.04 6.39 17.93; H164 7.53 7.66 20.47; H165 6.38 8.96 18.65; H166 6.36 6.45 18.61", "the path's end": "Si11 8.41 7.69 15.00; Si12 10.83 7.69 15.05; Si23 7.79 5.78 13.76; Si24 11.42 5.78 13.78; Si27 7.79 9.59 13.76; Si28 11.43 9.59 13.78; Ge159 9.90 7.67 18.87; Ge160 11.71 7.68 17.28; H161 7.84 7.69 16.37; H162 12.58 8.93 17.45; H163 12.59 6.45 17.44; H164 10.46 7.66 20.29; H165 9.04 8.91 18.67; H166 9.05 6.42 18.66"}, "run_times": ["relaxations with the learned potential PET-MAD and D3(BJ) (158 atoms): 81 s on 8 vCPUs (AMD EPYC).", "search for the step's paths with the learned potential PET-MAD and D3(BJ) (166 atoms): 2,493 s on 16 vCPUs (AMD EPYC).", "single points of a molecule or a capped cluster in HSE06-D3(BJ), ωB97M-V, r²SCAN+rVV10, in a triple-zeta basis, in PySCF, 2 runs (8 to 21 atoms): 34 to 211 s each on 8 vCPUs (AMD EPYC).", "single points of a molecule or a capped cluster in HSE06-D3(BJ), ωB97M-V, r²SCAN+rVV10, in a triple-zeta basis, in PySCF, 3 runs (29 atoms): 352 to 361 s each on 16 vCPUs (AMD EPYC)."]}